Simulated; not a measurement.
{"material": "P6/mmm YGa₂(0001) on Pm-3m RuAl(111)", "family": "joints between two conductors", "design": {"substrate": "RuAl", "film": "YGa2", "fit": 1}, "method": "One abrupt interface between two stoichiometric slabs in vacuum, at 0 K, with the film strained to the substrate. Indices are on the axes of each space group's standard setting. Each crystal was relaxed beforehand in r²SCAN+rVV10 in VASP. The learned potential PET-MAD ranked its faces and endings, and with D3 chose the arrangement, and but for magnetic metals and some other magnets set the film's thinning and inner displacements and each slab's far face, which DFT holds as they are. r²SCAN+rVV10 in our DFT code (PAW, 480 eV, dipole correction) relaxed up to 6 Å on each side of the interface, and the same atoms of each slab alone, for up to three pairs of endings. The values are those of the pair with the highest work of separation less the cost of its two cuts, which is the potential's less what the bare slabs gain in DFT.", "check_against_measurements": {"summary": "The works were compared with published values for 30 pairs. The 6 pairs of solid elements, whose values rest on estimated surface energies, were 0.27 J/m² off (root mean square), but the 24 of a metal on a carbide, nitride or boride, mostly measured as liquid drops and then raised by 28% (the median by which the solid metals' calculated surface energies exceed their liquids' measured surface tensions), were 1.3 J/m² too high on average, and their differences hardly beat predicting none (1.15 against 1.26 J/m²). The work functions of 41 faces, nearly all of elements, were 0.31 eV off, and 0.11 eV too low on average. Works between other compounds, and the distance, are unchecked. About a fifth of the library was added after this comparison: most of its magnets, ordered alloys and semimetals, every crystal of over 24 atoms, and those with Pr, Nd or a noble gas.", "properties": {"work of separation": {"bar": "missed, with an error in a change of 1.18 J/m², against a bar of 0.45 and 1.44 for predicting no change", "least_change_taken_as_resolved": "1.45 J/m²"}, "contact potential": {"bar": "missed, with an error in a change of 0.41 eV, against a bar of 0.30 and 0.82 for predicting no change", "least_change_taken_as_resolved": "0.45 eV"}}}, "warnings": ["Nothing tests how far the two crystals would react in time, or whether this interface could be grown. Other faces, endings or oxygen contents can give very different values."], "substrate": {"formula": "RuAl", "space_group": "Pm-3m", "lattice_lengths_A": [2.979, 2.979, 2.979], "face": "(111)", "cells_in_the_ending": 1, "outer_planes_before_relaxing": "Ru, Al at 0.9 Å, Ru at 1.7 Å, Al at 2.6 Å", "on_the_relaxed_bare_face": "each element's outermost atom lies at a depth of 0.0 Å for Ru and 0.7 Å for Al", "bare_work_function_eV": 4.57}, "film": {"formula": "YGa2", "space_group": "P6/mmm", "lattice_lengths_A": [4.164, 4.164, 4.111], "face": "(0001)", "cells_in_the_ending": 1, "outer_planes_before_relaxing": "Ga₂, Y at 2.1 Å", "on_the_relaxed_bare_face": "each element's outermost atom lies at a depth of 0.0 Å for Ga and 1.7 Å for Y", "note": "The lattice lengths are the unstrained crystal's, and the bare levels the strained film's.", "bare_work_function_eV": 4.23}, "fit": "1 cell of YGa₂(0001) on 1 of RuAl(111), with [2-1-10] along [10-1], in 15.4 Å² and 23 atoms; the film is strained by +1.2% and +1.2% in the plane and −1.4% along its normal", "values": {"work_of_separation_J_per_m2": 5.06, "shortest_distance_across_A": 2.5, "contact_potential_eV": -0.35}, "standard_errors": {}, "definitions": {"work_of_separation_J_per_m2": "The energy to part the interface into two relaxed slabs, with the film still strained.", "shortest_distance_across_A": "The shortest distance between an atom of the substrate and one of the film.", "contact_potential_eV": "The film's work function less the substrate's, on the bare faces that join."}, "search": ["the learned potential PET-MAD, with D3's dispersion, relaxed 32 placings of 4 pairs of endings, and has a work of separation of 5.07 J/m² for this one", "RuAl ends, before relaxing and in one cell of its face, in Ru, Al at 0.9 Å, Ru at 1.7 Å, Al at 2.6 Å", "YGa₂ ends, before relaxing and in one cell of its face, in Ga₂, Y at 2.1 Å"], "other_endings": ["in the same DFT with YGa₂ ending in Y, Ga₂ at 2.1 Å, which ranks 0.45 J/m² behind: contact potential −1.05 eV and work of separation 4.61 J/m², with a bare work function of 3.52 eV for YGa₂ and Y–Ru nearest across (its joined cell's furthest atom, of Ga, moved 0.38 Å; less sure, for a slab that may have changed form)", "in the same DFT with RuAl ending in Al, Ru at 0.9 Å, Al at 1.7 Å, Ru at 2.6 Å and YGa₂ ending in Y, Ga₂ at 2.1 Å, which ranks 1.28 J/m² behind: contact potential −1.13 eV and work of separation 3.77 J/m², with a bare work function of 4.65 eV for RuAl, a bare work function of 3.52 eV for YGa₂ and Y–Al nearest across (its joined cell's furthest atom, of Ga, moved 0.24 Å)"], "bonding": "shortest distance across 2.50 Å (Ga–Ru, the film's atom first); contacts within 1.17 times their covalent radii and 0.7 Å of both atoms' shortest: Ga–Ru 45.6 per nm² at 2.50–2.86 Å, Ga–Al 6.5 per nm² at 2.67 Å, Y–Ru 6.5 per nm² at 3.19 Å", "structure": {"cell_A": [[4.212, 0.0, 0.0], [-2.106, 3.648, 0.0], [0.0, 0.0, 35.84]], "symbols": "Al Ru Al Ru Al Ru Al Ru Al Ru Al Ru Al Ru Y Ga Ga Y Ga Ga Y Ga Ga", "substrate_atoms": 14, "positions_from_the_learned_potential_A": [[2.11, 1.21, 6.81], [2.11, 3.65, 7.52], [0.0, 2.43, 8.43], [2.11, 1.22, 9.28], [2.11, 3.65, 10.12], [0.0, 2.43, 10.99], [2.11, 1.22, 11.84], [0.0, 0.0, 12.7], [-0.0, 2.43, 13.56], [2.11, 1.22, 14.39], [0.0, 0.0, 15.29], [0.0, 2.43, 16.16], [2.11, 1.22, 16.86], [4.21, 0.0, 18.03], [2.1, 3.64, 29.03], [0.0, 2.43, 27.17], [2.11, 1.21, 27.18], [-2.1, 3.64, 25.14], [0.0, 2.43, 22.97], [2.11, 1.21, 23.4], [2.11, 3.65, 21.14], [-0.0, 2.43, 18.68], [2.11, 1.22, 19.52]], "relaxed_positions_A": [[2.11, 1.21, 6.81], [2.11, 3.65, 7.52], [0.0, 2.43, 8.43], [2.11, 1.22, 9.28], [2.11, 3.65, 10.12], [0.0, 2.43, 10.99], [2.11, 1.22, 11.84], [-0.0, 0.0, 12.72], [-0.0, 2.43, 13.58], [2.1, 1.22, 14.4], [-0.0, 0.0, 15.31], [-0.01, 2.44, 16.2], [2.1, 1.22, 16.87], [4.21, 0.0, 18.03], [2.09, 3.65, 29.11], [-0.01, 2.44, 27.25], [2.1, 1.22, 27.26], [-2.11, 3.65, 25.22], [-0.01, 2.44, 23.04], [2.1, 1.22, 23.46], [2.1, 3.65, 21.22], [-0.01, 2.44, 18.7], [2.1, 1.22, 19.54]], "largest_force_eV_per_A": 0.011}, "run_times": ["structure search with the learned potential PET-MAD and D3 (23 atoms): 59 s on 16 vCPUs (AMD EPYC).", "r²SCAN+rVV10 relaxation of a slab in our DFT code, 3 runs (9 to 23 atoms): 61 to 185 s each on 16 vCPUs (AMD EPYC, Intel Xeon).", "r²SCAN+rVV10 single point of a slab in our DFT code, 3 runs (9 to 23 atoms): 30 to 103 s each on 16 vCPUs (AMD EPYC, Intel Xeon).", "r²SCAN+rVV10 relaxation of a slab in our DFT code, 4 runs (14 to 23 atoms): 27 to 119 s each on 16 vCPUs (AMD EPYC, Intel Xeon).", "r²SCAN+rVV10 single point of a slab in our DFT code, 4 runs (14 to 23 atoms): 13 to 44 s each on 16 vCPUs (AMD EPYC)."]}